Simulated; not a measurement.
{"material": "amorphous Zr₅₄Ti₂₄Ni₂₂", "nominal_atomic_percent": {"Ni": 22.0, "Ti": 24.0, "Zr": 54.0}, "how_its_cells_were_made": "The learned potential PET-MAD-S 1.6 cooled 6 melts of about 100 atoms (starting temperature 1700 to 2100 K) at 13 to 17 K/ps, with its pressure corrected to DFT's, to 45% of their starting temperature, and then to 300 K in a few ps. VASP, in r²SCAN at one k-point, without spin, then relaxed each glass's atoms and volume at 0 K. So fast a quench leaves more disorder than a real glass has, and the composition may really crystallise or unmix.", "cells": 6, "density": {"method": "The volume that VASP's r²SCAN gave after the learned potential's quench.", "known_error": "Against 31 measured amorphous metals it was 3% high on average, and its root-mean-square error in a change was 9%.", "g_per_cm3": 6.48}, "resistivity": {"method": "Calculated by the Kubo–Greenwood formula, in r²SCAN without spin, by our plane-wave PAW DFT code, at 500 eV on a shifted 3×3×3 mesh. The formula's delta function is broadened to a half-width of 0.1 eV at 1/e of its height. The cells' conductivities are averaged over the axes and then over the cells. The structure is VASP's relaxed one, with no thermal motion, so the temperature enters only by the Fermi function. Spin–orbit coupling, localisation beyond the cell, and a real sample's impurities, voids and surfaces are left out.", "known_error": "It narrowly missed our bar on 93 measured amorphous metals with under 40% of Mn, Fe and Co. It was about 10% low on average, and the root-mean-square error of the logarithm was 26% (32% among films), against 53% for one constant. By a split made afterwards, the 71 that are based on transition metals give 21% against 28%, with 83% of clearly different pairs in the right order, where our bar is 85%. All ten that measure over 300 µΩ cm came out at 0.4 to 0.7 of that. Only one of the 93 held nitrogen, and none was a boride or phosphide of an early transition metal.", "numerical_tests": "In tests on other cells, a 4×4×4 mesh moved seven resistivities by −2 to +7%. In PBEsol, 200 atoms moved three glasses' by about 1%, and raised a better conductor's by 19%. Our own sum on VASP's matrix elements agreed within 3% in three cells, in r²SCAN and PBEsol.", "cautions": ["Some of these results are doubtful; see the notes after them."], "at_300_k_microohm_cm": 166.0, "its_standard_error_over_the_cells": 3.0, "by_cell_microohm_cm": {"1": 180.0, "2": 163.0, "3": 161.0, "4": 163.0, "5": 161.0, "6": 167.0}, "at_other_broadenings_microohm_cm": {"0.05 eV": 168.0, "0.2 eV": 159.0, "0.4 eV": 151.0}, "notes_on_the_results": {"cautions": ["In cell 1, the program found no broadening at which the conductivity is level at 300 K.", "Among the checked alloys that were calculated at 100 to 200 µΩ cm, one constant did as well as this method (22%), so a small difference from another such alloy may not be real."]}}, "thermal_conductivity": {"method": "The electrons' part is from the same Kubo–Greenwood sums, in r²SCAN without spin, by our plane-wave PAW DFT code. The vibrations' part is by the harmonic theory of Allen and Feldman, in r²SCAN without spin, by our plane-wave PAW DFT code. That relaxed the atoms of cells 1 and 2 again, and found the force constants by perturbation theory, at 500 eV and Γ with the levels smeared by 0.2 eV. They were interpolated to 4×4×4 wavevectors, and the theory's delta function was given a standard deviation of 0.49 meV. The structure is frozen at every temperature. Anharmonicity and the long free paths of sound waves are left out.", "known_error": "It failed our check on 17 totals from laboratories, with a root-mean-square error of the logarithm of 44%, against 42% for a guess from one resistivity for all. Without one paper's three Fe–Sn films, whose values are indirect, those are 27 and 39%. By a split made afterwards, the seven non-magnetic ones, all bulk glasses of Zr or Pd, give 9 and 15%, but are too few to judge by. The electrons' part has the resistivity's error. In five non-magnetic glasses the vibrations' part was 0.4 to 0.8 of what the measured total leaves after the Wiedemann–Franz law. Only room temperature was compared.", "cautions": ["Some of these results are doubtful; see the notes after them."], "total_at_300_k_w_per_m_k": 5.08, "electrons_part_at_300_k_w_per_m_k": 4.47, "their_lorenz_number_v2_per_k2": 2.46e-08, "vibrations_part_at_300_k_w_per_m_k": 0.61, "total_by_temperature_w_per_m_k": {"100 K": 1.97, "150 K": 2.78, "200 K": 3.55, "250 K": 4.31, "300 K": 5.08, "400 K": 6.64, "500 K": 8.22, "600 K": 9.82}, "notes_on_the_results": {"cautions": ["In cells 1 and 2, some interpolated modes away from Γ are imaginary, and are left out."]}}, "thermopower": {"method": "The same Kubo–Greenwood sums, in r²SCAN without spin, by our plane-wave PAW DFT code.", "known_error": "It isn't converged in the mesh or the broadening, and halving or doubling that flipped its sign in about a third of 270 alloys. In three papers' nine glasses, eight of them based on Ca or Ga, its sign was right, and its root-mean-square error was 4 µV/K, against 6 for guessing zero. It didn't follow their changes with composition.", "at_300_k_microvolt_per_k": 1.5, "its_standard_error_over_the_cells": 0.4, "at_other_broadenings_microvolt_per_k": {"0.05 eV": 3.7, "0.2 eV": 1.5}}, "density_of_states": {"method": "Our sums over the same levels, in r²SCAN without spin, by our plane-wave PAW DFT code, each broadened by exp(−x²/s²) with s = 0.15 eV, and counting both spins.", "known_error": "It wasn't checked against measurements. A measured Sommerfeld coefficient is larger than the bare one, by the electrons' coupling to vibrations and spins.", "at_the_fermi_level_per_ev_and_atom": 1.1, "bare_sommerfeld_coefficient_mj_per_k2_and_mole_of_atoms": 2.6, "by_depth_below_the_fermi_level_per_ev_and_atom": {"0.5 eV": 1.27, "1 eV": 1.2, "1.5 eV": 1.04, "2 eV": 1.27, "2.5 eV": 1.9, "3 eV": 1.72, "3.5 eV": 0.8, "4 eV": 0.3, "4.5 eV": 0.2, "5 eV": 0.15, "5.5 eV": 0.11, "6 eV": 0.06, "6.5 eV": 0.04, "7 eV": 0.0, "7.5 eV": 0.0, "8 eV": 0.0}}, "thermodynamics": {"method": "Our harmonic sums over the modes of cells 1 and 2, in r²SCAN without spin, by our plane-wave PAW DFT code, at constant volume and with no part for electrons or spins.", "known_error": "They weren't checked against measurements. They leave out anharmonicity, expansion, the glass transition and the configurational entropy.", "heat_capacity_j_per_g_k": {"100 K": 0.233, "150 K": 0.282, "200 K": 0.305, "250 K": 0.316, "300 K": 0.322, "400 K": 0.329, "500 K": 0.332, "600 K": 0.334}, "vibrational_entropy_at_300_k_j_per_k_and_mole_of_atoms": 36.8, "zero_point_energy_mev_per_atom": 27.4}, "run_times": ["r²SCAN ground state and Kubo–Greenwood sums in our DFT code, 6 runs (100 atoms): 401 to 476 s each on 16 vCPUs (AMD EPYC).", "r²SCAN relaxation, perturbation theory and Allen–Feldman sums in our DFT code, 2 runs (100 atoms): 3,681 to 4,023 s each on 16 vCPUs (AMD EPYC)."]}